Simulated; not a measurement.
{"formula": "HfN", "space_group": "Fm-3m", "property": "sound speeds, the Debye temperature, and rough estimates of the thermal conductivity", "method": {"name": "Christoffel's equation for sound, starting from the crystal as relaxed in r²SCAN+rVV10", "program": "dft", "run_in": "r²SCAN+rVV10", "by_quantity": ["Debye temperature, longitudinal speed of sound, transverse speed of sound: r²SCAN+rVV10, from the elastic constants"], "in_general": "The elastic constants, from strained cells in the ground state's own method, give the speeds and the Debye temperature. Cahill's model gives the conductivity of a glass, and Slack's formula a rough one for the crystal, with no scattering calculated and the anharmonicity guessed from Poisson's ratio. In our test on 51 measured crystals, with r²SCAN's elastic constants, Slack's was typically off by a factor of 2.6, either way. The ground state's own program gives the stresses. Our own scripts fit the elastic constants to them, and apply the published formulas."}, "structure": {"cell": {"a": 4.515}, "sites": [["Hf", "4a", 0, 0, 0], ["N", "4b", 0.5, 0.5, 0.5]], "relaxed_in": "r²SCAN+rVV10", "starting_structure": "a measured one from the Crystallography Open Database"}, "values": {"longitudinal_sound_speed_of_a_polycrystal_in_km/s": 6.08, "shear_sound_speed_of_a_polycrystal_in_km/s": 3.48, "Debye_mean_of_the_sound_speeds_in_km/s": 3.82, "highest_sound_speed_in_any_direction_in_km/s": 6.73, "lowest_sound_speed_in_any_direction_in_km/s": 3.01, "acoustic_impedance_of_a_polycrystal_in_MRayl": 84.4, "Debye_temperature_from_the_elastic_constants_in_K": 503, "least_lattice_thermal_conductivity_at_300_K_by_Cahill's_model_in_W/(m_K)": 1.2, "lattice_thermal_conductivity_at_300_K_by_Slack's_formula_in_W/(m_K)": null}, "notes_on_the_results": {"notes": ["Sound, from the elastic constants by the DFT code's r²SCAN+rVV10: in a polycrystal 6.08 km/s lengthwise and 3.48 in shear, from a bulk modulus of 289 GPa, a shear modulus of 168 GPa and a density of 13.89 g/cm³. Its acoustic impedance is 84.4 MRayl.", "The three waves' speeds in km/s are 6.73, 3.01 and 3.01 along a. Over all directions they range from 3.01 to 6.73.", "Debye temperature: 503 K, from a mean speed of 3.82 km/s, which is over the single crystal's directions and weights the slowest waves most.", "Cahill's model gives 1.20 W/(m K) at 300 K for the conductivity that its lattice would have as a glass, which is roughly the least that it could have.", "In r²SCAN+rVV10 it is a metal, whose electrons carry and scatter heat, so Slack's estimate is left out."]}, "run_times": {"this_calculation": ["r²SCAN+rVV10 relaxation in a fixed cell for the elastic constants, 2 runs (2 atoms, 26×26×26 k-mesh, 1 step): 10 to 30 s each on 16 vCPUs (Intel Xeon)."]}}